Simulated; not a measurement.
{"series": "The asymmetric 56.4° tilt boundary about [111], (-5 9 -4)/(-18 7 11) in cubic conductors", "what_changes": "the conductor", "about": "These values are gathered from the members' own records, and the series may have further members that aren't given here. A pair of members is compared in the methods that have both. The methods disagree on it if two put it in opposite orders, each by more than any stated margin, and it's otherwise too close to tell if one is within that margin. Signs are counted likewise. A percentage is null where the mean size is within the margin. Agreement between methods doesn't show that they're right.", "quantities": [{"quantity": "the specific resistance at 300 K, in fΩ m²", "methods_and_checks": ["Plane-wave DFT, of one flat boundary in a small repeat, which r²SCAN relaxed from learned potentials' proposals. A resistance is from the Landauer transmission, and leaves out the perfect crystals' ballistic one. This method missed its lab check. As a share of what measured polycrystals show for each boundary crossed, which is itself uncertain by up to twofold, the median resistance of three to five clean general boundaries was about 110% in Al, 30% in Cu and 30% in Ni. Against less certain measurements it was about 110% in Ag, 50% in Au and 90% in Mo. In Zn the search gave too few boundaries to compare. Earlier studies by this method missed too, as real boundaries in bulk metals resisted more than the calculated ones. These energies haven't been compared with measurements."], "members": [{"member": "Cu (fcc)", "note": "A candidate that r²SCAN put 0.10 J/m² (12%) lower was set aside, since even a grain's middle had left the crystal's sites. That gain may come only from the cell's two boundaries meeting, but between thicker grains this one may spread further. Atoms in the middle between the two boundaries lie up to 0.2 Å from the crystal's sites, so the junction is strained where it meets the perfect crystals, and a longer cell may give other values. In r²SCAN and PBEsol: a crystal's potential in the slab strays from its bulk's by over 0.15 eV somewhere, so the slab may be too short.", "r²SCAN": 0.151, "PBEsol": 0.15, "LAK": 0.155}, {"member": "Ir (fcc)", "note": "Atoms in the middle between the two boundaries lie up to 0.2 Å from the crystal's sites, so the junction is strained where it meets the perfect crystals, and a longer cell may give other values. In r²SCAN, PBEsol and LAK: a crystal's potential in the slab strays from its bulk's by over 0.15 eV somewhere, so the slab may be too short.", "r²SCAN": 0.617, "PBEsol": 0.605, "LAK": 0.648}, {"member": "Rh (fcc)", "note": "Atoms in the middle between the two boundaries lie up to 0.2 Å from the crystal's sites, so the junction is strained where it meets the perfect crystals, and a longer cell may give other values. In r²SCAN another form, within 0.01 J/m² of this one, resists 6% more. In r²SCAN and PBEsol: a crystal's potential in the slab strays from its bulk's by over 0.15 eV somewhere, so the slab may be too short.", "r²SCAN": 0.409, "PBEsol": 0.422, "LAK": 0.394}], "agreement": {"margin": 0.02, "all methods": {"on_each_member's_sign": {"agree": 3, "disagree": 0}, "on_each_pair's_order": {"agree": 3, "disagree": 0}}, "PBEsol against r²SCAN": {"on_each_member's_sign": {"agree": 3, "disagree": 0}, "on_each_pair's_order": {"agree": 3, "disagree": 0}, "mean_difference": 0.0, "mean_absolute_difference_as_percent_of_the_mean_size": 2.2, "mean_absolute_difference_in_changes_between_members_as_percent_of_their_mean_size": 5.4}, "LAK against r²SCAN": {"on_each_member's_sign": {"agree": 3, "disagree": 0}, "on_each_pair's_order": {"agree": 3, "disagree": 0}, "mean_difference": 0.00667, "mean_absolute_difference_as_percent_of_the_mean_size": 4.2, "mean_absolute_difference_in_changes_between_members_as_percent_of_their_mean_size": 9.9}}}, {"quantity": "the energy, in J/m²", "methods_and_checks": ["Plane-wave DFT, of one flat boundary in a small repeat, which r²SCAN relaxed from learned potentials' proposals. A resistance is from the Landauer transmission, and leaves out the perfect crystals' ballistic one. This method missed its lab check. As a share of what measured polycrystals show for each boundary crossed, which is itself uncertain by up to twofold, the median resistance of three to five clean general boundaries was about 110% in Al, 30% in Cu and 30% in Ni. Against less certain measurements it was about 110% in Ag, 50% in Au and 90% in Mo. In Zn the search gave too few boundaries to compare. Earlier studies by this method missed too, as real boundaries in bulk metals resisted more than the calculated ones. These energies haven't been compared with measurements."], "members": [{"member": "Cu (fcc)", "note": "A candidate that r²SCAN put 0.10 J/m² (12%) lower was set aside, since even a grain's middle had left the crystal's sites. That gain may come only from the cell's two boundaries meeting, but between thicker grains this one may spread further. Atoms in the middle between the two boundaries lie up to 0.2 Å from the crystal's sites, so the junction is strained where it meets the perfect crystals, and a longer cell may give other values. In r²SCAN and PBEsol: a crystal's potential in the slab strays from its bulk's by over 0.15 eV somewhere, so the slab may be too short.", "r²SCAN": 0.83, "PBEsol": 0.86, "RPBE": 0.67}, {"member": "Ir (fcc)", "note": "Atoms in the middle between the two boundaries lie up to 0.2 Å from the crystal's sites, so the junction is strained where it meets the perfect crystals, and a longer cell may give other values. In r²SCAN, PBEsol and LAK: a crystal's potential in the slab strays from its bulk's by over 0.15 eV somewhere, so the slab may be too short.", "r²SCAN": 1.42, "PBEsol": 1.56, "RPBE": 1.31}, {"member": "Rh (fcc)", "note": "Atoms in the middle between the two boundaries lie up to 0.2 Å from the crystal's sites, so the junction is strained where it meets the perfect crystals, and a longer cell may give other values. In r²SCAN another form, within 0.01 J/m² of this one, resists 6% more. In r²SCAN and PBEsol: a crystal's potential in the slab strays from its bulk's by over 0.15 eV somewhere, so the slab may be too short.", "r²SCAN": 1.28, "PBEsol": 1.43, "RPBE": 1.16}], "agreement": {"margin": 0.03, "all methods": {"on_each_member's_sign": {"agree": 3, "disagree": 0}, "on_each_pair's_order": {"agree": 3, "disagree": 0}}, "PBEsol against r²SCAN": {"on_each_member's_sign": {"agree": 3, "disagree": 0}, "on_each_pair's_order": {"agree": 3, "disagree": 0}, "mean_difference": 0.107, "mean_absolute_difference_as_percent_of_the_mean_size": 9.1, "mean_absolute_difference_in_changes_between_members_as_percent_of_their_mean_size": 20.3}, "RPBE against r²SCAN": {"on_each_member's_sign": {"agree": 3, "disagree": 0}, "on_each_pair's_order": {"agree": 3, "disagree": 0}, "mean_difference": -0.13, "mean_absolute_difference_as_percent_of_the_mean_size": 11.0, "mean_absolute_difference_in_changes_between_members_as_percent_of_their_mean_size": 8.5}}}]}